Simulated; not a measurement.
{"formula": "TiGe2O6", "space_group": "C2/c", "property": "band gap's change with temperature", "method": {"name": "the non-adiabatic theory of Allen, Heine and Cardona, with r²SCAN's electrons and harmonic phonons from displaced atoms in a supercell", "program": "VASP 6.6.1, with our DFT code for the Born charges and the electronic permittivity; UPET 0.3.1 for the learned potentials; phonopy 4.13.0 to test the phonons; and our own scripts for the force constants, the longest polar waves and Fröhlich's estimate", "known_error": "In our tests on tetrahedral group IV, III–V and II–VI semiconductors, 12 slopes near 300 K were typically 12% off measurement, mostly too gentle, and 15 zero-point shifts 40% off (most against the values in Miglio et al., arXiv:2011.12765), mostly too large in size, but other crystals may err far more: in LiH the method missed nearly all of the gap's measured fall from 0 to 300 K."}, "notes": ["Each shift, and each change of the cell, is from the static crystal, whose atoms are at rest. A band edge's shift is positive upward in energy. The edges' wave vectors are the ground state's, and a real or warm crystal may order its valleys otherwise. Excitons, spin–orbit coupling and the phonons' anharmonicity are left out.", "The phonons were calculated in one supercell, of 72 atoms and with one wave vector for its electrons, and interpolated to a mesh of 12×12×14, with a correction for longer polar waves.", "A broadening of the levels by 20 meV leaves the polar phonons' part of the slope unsure by about 20%, and usually too steep.", "Fröhlich's binding, αħω, is what the field of the polar phonons alone would give a carrier at its band edge, and is only for comparison. Its mass is the square of the mean of √m over directions and over the edge's bands, a polar phonon's energy from the edge.", "A band edge's k is in the reciprocal vectors of the cell that is given.", "The remaining notes are on the crystal's structure and ground state.", "In a wide-gap oxide of Ti, V, Nb, Ta, Mo or W, the gap in r²SCAN is typically 0 to 15% below the measured edge of absorption, by our tests."], "caution": "Some of these results are doubtful; see the notes after them.", "structure": {"cell": {"a": 9.969, "b": 8.89, "c": 5.554, "beta": 109.84}, "sites": [["Ti", "4e", 0, 0.1019, 0.25], ["Ge", "8f", 0.2049, 0.4139, 0.2572], ["O", "8f", 0.1075, 0.0681, 0.6251], ["O", "8f", 0.1346, 0.5232, 0.4444], ["O", "8f", 0.1418, 0.23, 0.2448]], "relaxed_in": "r²SCAN", "starting_structure": "a calculated one from the Materials Project"}, "values": {"slope_at_300_K_meV_per_K": null, "zero_point_shift_meV": null, "shift_at_300_K_meV": null, "change_from_0_to_300_K_meV": null, "band_gap_at_300_K_in_r²SCAN_eV": null, "by_vibrations_at_a_fixed_lattice": {"slope_at_300_K_meV_per_K": -1.0, "zero_point_shift_meV": -630, "shift_at_300_K_meV": -814}, "valence_edge_at_a_fixed_lattice": {"at": "the zone-boundary point k = (1, 0, 0)", "slope_at_300_K_meV_per_K": 0.66, "zero_point_shift_meV": 337, "shift_at_300_K_meV": 467}, "conduction_edge_at_a_fixed_lattice": {"at": "a point near k = (0, 0.62, 0)", "slope_at_300_K_meV_per_K": -0.34, "zero_point_shift_meV": -293, "shift_at_300_K_meV": -347}, "frohlich_coupling": {"hole": 4.5, "electron": 3.6}, "frohlich_binding_meV": {"hole": 337, "electron": 271}, "frohlich_mass_m_e": {"hole": 3.3, "electron": 2.2}, "mean_electronic_permittivity": 3.7, "mean_static_permittivity": 10.7, "mean_polar_phonon_meV": 76, "mean_phonon_meV": 52, "rms_displacement_along_one_axis_pm": {"O": {"0 K": 6.1, "300 K": 11.0}, "Ti": {"0 K": 3.9, "300 K": 7.3}, "Ge": {"0 K": 3.7, "300 K": 8.0}}}, "ground_state": {"method": "r²SCAN", "program": "our DFT code", "energy_above_hull_meV_per_atom": 51, "band_gap_eV": 3.81, "magnetic_order": "none"}, "notes_on_the_results": {"notes": ["Relaxed again for the vibrations, in the same cell, the atoms move by up to 0.01 Å.", "The thermal expansion is left out, since in the learned potential PET-OMAD, which relaxes the structure in place of DFT, some modes change so steeply with strain that the approximation fails by 300 K, as it does near a soft mode or in a very anharmonic crystal.", "Taken at face value it gives a mean linear coefficient of −5.8 × 10⁻⁶/K.", "Without the expansion there are no totals, and the values at a fixed lattice aren't those of a real crystal.", "Halving that mesh moves the shifts at 0 and 300 K by 2 and 3 meV, and the slope by 0.01 meV/K.", "In VASP's runs for the vibrations, the gap between the wave vectors of the ground state's edges is 3.77 eV before any shift.", "The remaining notes are on the crystal's structure and ground state.", "The crystal's relaxation moved far from the starting structure."]}, "run_times": {"this_property": ["Our DFT code, r²SCAN single point (18 atoms, 36 k-points): 6 s on 4 vCPUs (AMD EPYC).", "Our DFT code, r²SCAN DFPT permittivity and Born charges with their ground state (18 atoms, 36 k-points, further k-points of its own for the field's response): 47 s on 4 vCPUs (Intel Xeon 6975P-C).", "The learned potential PET-OMAD, relaxation, and quasi-harmonic phonons in supercells (18-atom unit cell): 1.9 min on 16 vCPUs (AMD EPYC).", "Our DFT code, r²SCAN single point with band energies, 2 runs (18 atoms, 36 k-points): 8 s (bands at 7 k-points) and 10 s (bands at 1 k-point) on 4 vCPUs (AMD EPYC)."]}}